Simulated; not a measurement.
{"material": "amorphous Sn₄₂Si₂₄Zr₂₀In₁₄ oxide", "family": "amorphous oxide semiconductors", "design": {"base": "Sn", "second": "Zr", "second_percent": 20, "third": "In", "third_percent": 14, "fourth": "Si", "fourth_percent": 24}, "nominal_atomic_percent": {"In": 4.78, "O": 65.87, "Si": 8.19, "Sn": 14.33, "Zr": 6.83}, "method": "One cell of this glass, which learned potentials quenched from the melt and DFT then relaxed. One cell's values scatter about the glass's. Springs kept the hot anions from pairing. So fast a quench leaves more disorder than a real glass has, and the composition may really crystallise or unmix. VASP then calculated the cells in r²SCAN+rVV10 at one k-point, without spin. A cell counts as relaxed if no force is over 0.15 eV/Å. A learned potential proposes how the ions follow a strain or a field, and directions in which it slides are pinned. That can leave one cell's modulus a fifth too high. The moduli are Voigt's averages, an upper bound. Neighbours are counted within 1.32 times the cation's usual distance to its three nearest anions, and their means are over the cations. The mean bond length averages each kind of bond's median. The formation energy is from the elements' crystals and molecules, whose runs had their own cutoff and k-meshes, with no correction. The electrons' responses are plain r²SCAN's. The spectrum is of independent electrons on a finer mesh, with the empty bands raised by HSE06's shift. Tauc's line is fitted where α is 30,000 to 200,000 per cm, and no gap is given where it ends well below the cells' lowest transitions. The index is at 633 nm, from ε∞ in a finite field, with that spectrum's dispersion.", "check_against_measurements": {"summary": "Against measurements on dense films and bulk glasses of oxides and oxynitrides, this method's mean error, and its root-mean-square error in a change, were: density 1% low and 5% (45 cases); Young's modulus 18% low and 21% (29 cases); index 1% high and 3% (34 cases); dielectric constant κ 3% low and 37% (76 cases); Tauc gap 13% low and 23% (31 cases, and 1 with no value). Over amorphous materials of all sorts, they were 1% high and 2% for 50 bond lengths, and 1% high and 13% for 53 coordination numbers. No formation energy or thermal conductivity was compared.", "properties": {"density": {"bar": "met", "least_change_taken_as_resolved": "12%"}, "Young's modulus": {"bar": "missed, with an error in a change of 21% (23% among films), against a bar of 11% and 64% for predicting no change", "least_change_taken_as_resolved": "26%"}, "refractive index": {"bar": "missed, with an error in a change of 4.1% among films, against a bar of 3.5% and 19% for predicting no change", "least_change_taken_as_resolved": "7%"}, "dielectric constant κ": {"bar": "missed, with an error in a change of 37% (45% among films), against a bar of 15% and 90% for predicting no change", "least_change_taken_as_resolved": "57%"}, "mean bond length": {"bar": "missed, with an error in a change of 2.7% among films, against a bar of 2% and 22% for predicting no change", "least_change_taken_as_resolved": "4%"}, "mean coordination number": {"bar": "missed, with an error in a change of 13% (15% among films), against a bar of 10% and 69% for predicting no change", "least_change_taken_as_resolved": "17%"}}}, "atoms_in_the_cell": {"In": 4, "O": 64, "Si": 8, "Sn": 14, "Zr": 7}, "density_g_per_cm3": 5.168, "youngs_modulus_gpa": 84.411, "mean_coordination": 5.364, "mean_bond_length_angstrom": 2.004, "formation_energy_ev_per_atom": -2.411, "bulk_modulus_gpa": 85.37, "shear_modulus_gpa": 31.61, "failures": [], "structure_from_the_learned_potential": {"cubic_cell_side_angstrom": 10.912, "positions_angstrom": {"In": [[10.904, 9.512, 1.493], [5.39, 1.421, 3.735], [5.789, 7.525, 3.725], [4.841, 2.506, 7.599]], "O": [[3.837, 3.553, 9.172], [3.6, 10.059, 6.498], [5.545, 1.495, 5.848], [8.68, 4.975, 3.729], [6.488, 6.304, 7.3], [2.072, 7.612, 5.013], [6.952, 6.178, 2.373], [4.811, 5.088, 1.0], [3.98, 6.039, 9.635], [9.969, 0.184, 2.824], [4.661, 8.197, 5.332], [6.184, 3.596, 3.134], [6.556, 3.293, 8.673], [2.817, 1.963, 7.093], [7.659, 8.385, 3.674], [0.81, 3.846, 8.609], [8.209, 2.436, 1.05], [10.539, 3.282, 2.837], [7.66, 1.028, 7.344], [2.551, 9.437, 8.956], [9.445, 5.364, 0.826], [7.001, 0.695, 10.451], [1.367, 5.21, 4.439], [7.515, 4.052, 6.242], [3.726, 2.711, 3.878], [6.138, 8.362, 10.554], [4.852, 4.287, 6.359], [0.64, 0.383, 7.5], [2.422, 5.363, 6.926], [0.495, 8.459, 10.507], [6.386, 9.908, 6.188], [1.622, 7.017, 8.679], [9.245, 8.027, 0.87], [4.799, 0.544, 8.487], [5.668, 2.779, 0.497], [4.401, 10.562, 0.192], [2.968, 8.023, 0.118], [9.478, 2.037, 9.001], [1.727, 0.035, 1.152], [0.474, 8.727, 7.043], [7.518, 0.612, 4.566], [10.126, 8.566, 3.29], [6.376, 5.716, 4.749], [0.585, 2.468, 0.597], [3.795, 5.439, 3.777], [1.131, 10.479, 5.066], [0.181, 6.286, 2.505], [3.987, 10.49, 3.435], [2.262, 4.855, 1.858], [9.881, 2.958, 6.433], [6.332, 0.757, 2.086], [4.407, 7.86, 2.202], [10.39, 5.887, 6.062], [9.886, 0.102, 0.223], [0.913, 5.545, 10.575], [7.709, 9.614, 8.94], [1.957, 8.764, 2.689], [6.544, 5.95, 10.152], [3.149, 2.294, 1.139], [5.3, 8.663, 8.121], [9.569, 10.233, 5.927], [2.04, 1.3, 9.714], [1.193, 3.079, 5.435], [9.039, 6.925, 8.875]], "Si": [[6.778, 1.689, 0.871], [1.937, 8.235, 9.757], [6.277, 5.095, 6.275], [0.209, 10.141, 6.353], [6.853, 0.534, 6.041], [5.005, 9.16, 6.605], [1.982, 1.513, 0.386], [7.064, 4.909, 3.422]], "Sn": [[5.467, 4.27, 10.103], [8.284, 2.918, 7.656], [0.346, 4.51, 1.347], [8.763, 0.271, 9.51], [2.793, 0.263, 8.197], [5.721, 10.138, 9.694], [3.989, 3.795, 2.209], [0.77, 2.433, 7.293], [1.074, 6.886, 6.627], [9.914, 1.719, 1.625], [10.16, 6.767, 10.446], [2.356, 5.028, 9.007], [2.757, 9.474, 4.66], [3.395, 9.702, 1.59]], "Zr": [[10.45, 4.306, 4.851], [2.126, 6.573, 3.136], [4.819, 6.985, 0.301], [9.051, 6.946, 2.544], [2.969, 4.182, 5.234], [7.122, 7.392, 8.857], [8.86, 9.962, 4.101]]}}, "structure_relaxed_by_dft": {"cubic_cell_side_angstrom": 10.88, "positions_angstrom": {"In": [[10.871, 9.472, 1.499], [5.371, 1.414, 3.726], [5.728, 7.474, 3.708], [4.826, 2.505, 7.586]], "O": [[3.838, 3.56, 9.165], [3.584, 10.041, 6.479], [5.52, 1.496, 5.839], [8.66, 4.964, 3.696], [6.481, 6.3, 7.259], [2.045, 7.598, 4.998], [6.917, 6.152, 2.34], [4.791, 5.068, 0.985], [3.969, 6.066, 9.581], [9.937, 0.165, 2.836], [4.632, 8.17, 5.317], [6.161, 3.567, 3.113], [6.552, 3.302, 8.643], [2.807, 1.955, 7.074], [7.596, 8.349, 3.639], [0.803, 3.853, 8.576], [8.205, 2.417, 1.083], [10.518, 3.269, 2.845], [7.64, 1.036, 7.342], [2.556, 9.4, 8.929], [9.403, 5.321, 0.808], [7.022, 0.677, 10.423], [1.352, 5.209, 4.421], [7.505, 4.03, 6.215], [3.712, 2.71, 3.878], [6.139, 8.346, 10.53], [4.841, 4.276, 6.34], [0.619, 0.371, 7.494], [2.427, 5.362, 6.905], [0.48, 8.436, 10.482], [6.369, 9.887, 6.149], [1.589, 6.996, 8.655], [9.183, 7.998, 0.842], [4.793, 0.548, 8.469], [5.675, 2.75, 0.488], [4.386, 10.54, 0.188], [2.941, 7.997, 0.135], [9.478, 2.032, 8.988], [1.724, 0.043, 1.149], [0.482, 8.7, 7.024], [7.52, 0.659, 4.563], [10.074, 8.532, 3.292], [6.369, 5.687, 4.719], [0.59, 2.466, 0.6], [3.795, 5.447, 3.752], [1.096, 10.472, 5.049], [0.184, 6.297, 2.445], [3.964, 10.475, 3.432], [2.249, 4.829, 1.864], [9.854, 2.921, 6.409], [6.329, 0.717, 2.09], [4.356, 7.832, 2.192], [10.339, 5.86, 6.056], [9.877, 0.095, 0.229], [0.924, 5.523, 10.547], [7.715, 9.573, 8.889], [1.927, 8.759, 2.692], [6.545, 5.939, 10.119], [3.16, 2.288, 1.134], [5.294, 8.647, 8.098], [9.501, 10.171, 5.937], [2.031, 1.305, 9.675], [1.193, 3.074, 5.429], [9.042, 6.88, 8.824]], "Si": [[6.78, 1.661, 0.88], [1.922, 8.209, 9.733], [6.268, 5.079, 6.247], [0.18, 10.111, 6.339], [6.839, 0.55, 6.03], [4.991, 9.135, 6.583], [1.985, 1.514, 0.383], [7.046, 4.882, 3.389]], "Sn": [[5.484, 4.252, 10.089], [8.275, 2.918, 7.65], [0.342, 4.495, 1.341], [8.779, 0.248, 9.469], [2.791, 0.257, 8.174], [5.72, 10.116, 9.673], [3.971, 3.79, 2.209], [0.768, 2.414, 7.287], [1.055, 6.859, 6.608], [9.911, 1.7, 1.645], [10.133, 6.733, 10.415], [2.358, 5.023, 8.982], [2.725, 9.466, 4.656], [3.383, 9.684, 1.591]], "Zr": [[10.405, 4.274, 4.842], [2.115, 6.575, 3.113], [4.802, 6.975, 0.287], [8.997, 6.928, 2.52], [2.954, 4.179, 5.224], [7.129, 7.382, 8.818], [8.791, 9.914, 4.098]]}}, "run_times": ["melt and quench on the learned potential PET-MAD-S 1.6 (with VASP's single points, to correct its pressure), 6 runs (97 to 99 atoms): 2,174 to 6,059 s each on 16 vCPUs (AMD EPYC, Intel Xeon).", "r²SCAN+rVV10 relaxation in VASP, 6 runs (97 to 99 atoms): 380 to 1,095 s each on 16 vCPUs (AMD EPYC, Intel Xeon).", "r²SCAN response to a field in VASP, 4 runs (97 to 99 atoms): 1,955 to 5,400 s each on 16 vCPUs (AMD EPYC).", "r²SCAN+rVV10 force constants in VASP, 4 runs (97 to 99 atoms): 862 to 1,157 s each on 16 vCPUs (AMD EPYC, Intel Xeon).", "r²SCAN+rVV10 elastic constants in VASP, 6 runs (97 to 99 atoms): 1,174 to 1,887 s each on 16 vCPUs (AMD EPYC, Intel Xeon).", "HSE06 levels in VASP, 4 runs (97 to 99 atoms): 191 to 296 s each on 16 vCPUs (AMD EPYC).", "r²SCAN optical spectrum in VASP, 4 runs (97 to 99 atoms): 1,433 to 4,493 s each on 16 vCPUs (AMD EPYC, Intel Xeon)."]}